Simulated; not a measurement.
{"formula": "BaSrO2", "space_group": "R-3m", "property": "point defect", "of": {"defect": "Ba on Sr's site"}, "method": {"name": "HSE06 supercell at one k-point, with the atoms held where r²SCAN left them after a search in PBEsol, and corrected for its size", "program": "VASP 6.6.1, with our DFT code for the band gap and the permittivities, and pydefect 0.10.1 for the correction", "known_error": "This sort of defect wasn't checked systematically, but donors' levels deeper than 0.1 eV were 0.3 eV from measured ones on average, and anion vacancies' 0.5 eV."}, "notes": ["Charges from +2 to −2 were calculated, in a supercell of 48 atoms whose images lie 10.0 Å apart. There, at one mean-value k-point, away from Γ, VASP relaxed 16 defect structures with PBEsol, and then, with r²SCAN, the best at each charge that the defect held. A relaxation stops, often at its first step in the second functional, once it is predicted to gain under 4 meV more in the first or 8 meV in the second, and that gain is counted. One that runs out of steps may have up to 50 meV left. The size correction (after Kumagai and Oba) uses a static permittivity of 28 to 29 by axis.", "An electron that might trap itself beside it wasn't sought.", "The remaining notes are on the crystal's structure and ground state.", "The gap in r²SCAN is typically 20 to 30% too narrow, by our tests."], "caution": "Some of these results are doubtful; see the notes after them.", "structure": {"cell": {"a": 3.775, "c": 18.621}, "sites": [["Ba", "3a", 0, 0, 0], ["Sr", "3b", 0, 0, 0.5], ["O", "6c", 0, 0, 0.2448]], "relaxed_in": "r²SCAN", "starting_structure": "a calculated one from the Materials Project"}, "values": {"stable_charges": null, "transition_levels": null}, "ground_state": {"method": "r²SCAN", "program": "our DFT code", "energy_above_hull_meV_per_atom": 23, "magnetic_order": "none"}, "notes_on_the_results": {"notes": ["VASP then ran HSE06 on three of the defect's structures and on the perfect cell, with the atoms held. Those are the states that were stable in r²SCAN or might become so, and the hybrid hasn't tested any other charge. The valence-band top is the perfect cell's highest level, moved by r²SCAN's step from its k-point to the true top, and the gap of 4.0 eV is HSE06's by our DFT code.", "Its levels in HSE06 aren't settled, since the study in r²SCAN, with self-interaction taken out, traps a hole on it, and the hybrid binds it less than that study does, and by under 0.6 eV if at all, on a structure from that study.", "Counting from the valence-band top, the study from r²SCAN's energies, in the same gap, has (+1/0) at 0.68 eV.", "These further numbers aren't settled. By HSE06's own states, at +1 and 0, (+1/0) lies 0.23 eV above the valence-band top.", "The remaining notes are on the crystal's structure and ground state.", "Learned potentials relaxed some other structures of this formula and put them higher, and DFT didn't calculate them, so one may still be lower."]}, "run_times": {"this_property": ["Our DFT code, r²SCAN single point (4 atoms, 108 k-points): 3 s on 4 vCPUs (Intel Xeon 6975P-C).", "Our DFT code, HSE06 single point (4 atoms, 64 k-points): 4 s on 16 vCPUs (AMD EPYC).", "Our DFT code, r²SCAN single point with band energies (4 atoms, 256 k-points, bands at 4 k-points): 4 s on 4 vCPUs (AMD EPYC 9R45).", "Our DFT code, r²SCAN DFPT Γ-point phonons, permittivity and Born charges with their ground state (4 atoms, 108 k-points, further k-points of its own for the field's response): 30 s on 4 vCPUs (Intel Xeon Platinum 8259CL).", "pydefect, finite-size charge corrections, 19 runs: 2 to 4 s each on 4 vCPUs, summing to 46 s.", "Its runs, timed or not, include those on the perfect crystal, and the semilocal search for the defect's structures."]}}